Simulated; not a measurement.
{"formula": "CsKHgCl4", "space_group": "P2_1/m", "property": "refractive index and optical absorption", "method": {"name": "r²SCAN+rVV10 by independent particles, moved to HSE06's gap, without excitons, local fields, phonons or spin–orbit coupling", "program": "dft", "known_error": "In our tests on 54 crystals with direct gaps over 1.2 eV, it missed the refractive index measured below the gap by 3% on average, while Abbe numbers were about a quarter too high, and absorption near the edge was often only half the measured."}, "notes": ["If p, d or f levels of Hg form a band edge, spin–orbit coupling mixes them, which can shrink the spread between polarisations.", "The onsets rest on HSE06's gap, which is too narrow in such halides, and leave out excitons, which lower a real edge and so take back part of that error. In our tests on five, that gap lay from 1.5 eV under the measured edge of absorption to 0.3 above it.", "The remaining notes are on the crystal's structure and ground state.", "The gap of a halide in r²SCAN+rVV10 is typically 25 to 35% too narrow, by our tests."], "structure": {"cell": {"a": 7.23, "b": 7.126, "c": 9.328, "beta": 108.24}, "sites": [["Cs", "2e", 0.2523, 0.25, 0.4432], ["K", "2e", 0.275, 0.25, 0.9423], ["Hg", "2e", 0.7329, 0.25, 0.8244], ["Cl", "2e", 0.9096, 0.25, 0.6335], ["Cl", "2e", 0.9436, 0.25, 0.09], ["Cl", "4f", 0.5138, 0.0124, 0.2298]], "relaxed_in": "r²SCAN+rVV10", "starting_structure": "a calculated one from the Alexandria database"}, "values": {"refractive_index_at_long_wavelengths": 1.7, "electronic_permittivity": 2.89, "refractive_index_at_589_nm": 1.73, "refractive_index_at_589_nm_by_polarisation": {"along b": 1.72, "at 3° from a": 1.74, "nearly perpendicular to the ab plane": 1.75}, "birefringence_at_long_wavelengths": 0.034, "birefringence_at_589_nm": 0.034, "abbe_number": 28, "onset_of_direct_absorption_at_1_per_μm_eV": 4.2, "onset_above_band_gap_eV": 0.04, "onset_of_direct_absorption_at_10_per_μm_eV": 4.67, "direct_absorption_at_589_nm_per_μm": 0, "efficiency_of_an_ideal_solar_cell_0.5_μm_thick_by_direct_absorption_percent": 0.0}, "ground_state": {"method": "r²SCAN+rVV10", "program": "dft", "energy_above_hull_meV_per_atom": 37, "magnetic_order": "none"}, "notes_on_the_results": {"notes": ["Every transition is moved up by 0.90 eV, which makes the least direct gap 4.17 eV, as in HSE06. That is also its band gap, to within 0.02 eV.", "The transition across r²SCAN+rVV10's least direct gap, at Γ, is allowed: its Kane energy 2|p|²/m is 1.23 eV, as a mean over polarisations.", "Some polarisation reaches 1 per μm at 4.17 eV, and at 4.60 eV all of them do, a spread of 0.43 eV. The first polarisation lies along b and the last at 44° from a, 90° apart.", "Up to 11 eV, the mean ε₂, smoothed by 0.1 eV, has peaks of 2.8 at 5.5 eV, 1.6 at 6.7 eV, 3.5 at 8.6 eV and 4.2 at 10.2 eV."]}, "run_times": {"this_property": ["HSE06 single point with band energies (14 atoms, 18 k-points, bands at 4 k-points): 22 s on 16 vCPUs (Intel Xeon).", "r²SCAN+rVV10 single point with independent-particle optics (14 atoms, 36 k-points, 18-point k-mesh for the optics, 145 bands, k·p interpolation between the k-points): 74 s on 4 vCPUs (Intel Xeon).", "r²SCAN+rVV10 single point with independent-particle optics (14 atoms, 36 k-points, 1 k-point for the optics, 33 empty bands): 36 s on 4 vCPUs (Intel Xeon).", "Together these used 13 vCPU-minutes."]}}